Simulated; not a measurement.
{"formula": "MgAl2O4", "space_group": "Fd-3m", "property": "relaxed structure and ground state", "method": {"name": "r²SCAN0", "program": "dft", "in_general": "The crystal is relaxed with density functional theory in a plane-wave PAW code, using r²SCAN0, a hybrid of r²SCAN with a quarter of exact exchange, with spin. DFT starts from a learned potential's guess (PET-MAD or PET-OMat) where that lies near the starting structure, and from the starting structure too where the guess goes far. A few collinear magnetic orders are tried wherever a moment survives, and the relaxation keeps the starting symmetry unless such an order lowers it. All this is at 0 K, for perfectly ordered crystals, without zero-point energy, spin–orbit coupling, a Hubbard U or long-range dispersion forces. Here r²SCAN relaxes each crystal first and searches its magnetic orders. r²SCAN0 then relaxes it again on a coarser k-mesh, and its energy is corrected to the usual mesh by the change that r²SCAN shows between the two. In HSE06, where we tested it, that leaves an error of about 2 meV per atom in an insulator, and up to 20 in a metal. Where both functionals give a crystal no moments and a gap of over 0.15 eV, and r²SCAN shows that the coarser mesh displaces its structure, that is corrected in the same way."}, "values": {"volume_Å3_per_atom": 9.25, "density_g_per_cm3": 3.65, "formation_energy_eV_per_atom": -3.325, "band_gap_eV": 8.64, "least_direct_gap_eV": 8.65, "magnetic_order": "none"}, "structure": {"origin_choice": 2, "cell": {"a": 8.03}, "sites": [["Mg", "8a", 0.125, 0.125, 0.125], ["Al", "16d", 0.5, 0.5, 0.5], ["O", "32e", 0.2636, 0.2636, 0.2636]], "relaxed_in": "r²SCAN0", "starting_structure": "a measured one from the Crystallography Open Database", "before_relaxation": {"space_group": "Fd-3m", "origin_choice": 2, "cell": {"a": 8.09}, "sites": [["Mg", "8a", 0.125, 0.125, 0.125], ["Al", "16d", 0.5, 0.5, 0.5], ["O", "32e", 0.2633, 0.2633, 0.2633]]}}, "measured": ["Measured at an unlisted temperature: a = 8.090 Å (Finger et al., Physics and Chemistry of Minerals, 1986; COD 9005807). The relaxed volume is 2.2% smaller. In the measured cell, the relaxed fractional coordinates put every atom within 0.01 Å of its measured place."], "notes_on_the_results": {"notes": ["Relaxed MgAl₂O₄: space group Fd-3m, 14 atoms in the primitive cell, 9.25 Å³ per atom, 3.65 g/cm³", "Neighbours: Mg has 4 O at 1.93 Å [MgO₄ tetrahedron]. Al has 6 O at 1.90 Å [AlO₆ octahedron, angles 83 to 97°]. O has 3 Al at 1.90 Å and 1 Mg at 1.93 Å. The shortest Al–Al distance is 2.84 Å, Mg–Al 3.33 Å and Mg–Mg 3.48 Å.", "Formation energy: −3.325 eV per atom, from hcp Mg (space group P6_3/mmc), fcc Al (space group Fm-3m) and O₂ molecules.", "Magnetism: no moments.", "r²SCAN had relaxed the crystal to 9.43 Å³ per atom.", "Band gap (r²SCAN0): 8.64 eV, indirect, from a point near k = (0.22, 0.22, 0) to Γ. At their nearest, the two edges' k-points lie 0.25 Å⁻¹ apart. The least direct gap is 8.65 eV, at Γ. On this structure r²SCAN's gap is 6.39 eV, and its least direct gap is 6.41 eV. Here k is in the reciprocal axes of the conventional cell."]}, "run_times": {"this_calculation": ["r²SCAN single point, 4 runs (14 atoms): from 2 s (3×3×3 k-mesh) to 10 s (7×7×7 k-mesh) on 4 vCPUs (Intel Xeon), summing to 23 s.", "r²SCAN relaxation (14 atoms, 4×4×4 k-mesh, 4 steps): 6 s on 4 vCPUs (Intel Xeon).", "r²SCAN0 relaxation (14 atoms, 3×3×3 k-mesh, 4 steps): 15 s on 16 vCPUs (Intel Xeon).", "r²SCAN single point with band energies, 2 runs (14 atoms, 4×4×4 k-mesh): 2 s (bands at 11 k-points) and 3 s (bands at 33 k-points) on 4 vCPUs (Intel Xeon).", "r²SCAN0 single point with band energies (14 atoms, 4×4×4 k-mesh, bands at 1 k-point): 9 s on 16 vCPUs (Intel Xeon).", "Together these used 8.7 vCPU-minutes."]}}